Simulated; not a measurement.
{"material": "amorphous SiO₂/largely crystalline HfO₂ with an oxide layer of 50% Be and 50% Mg", "family": "dipole layers between amorphous silica and largely crystalline hafnia", "design": {"dopant": "Mg", "codopant": "Be", "share": 50}, "added_cations_1e14_per_cm2": {"Be": 3.63, "Mg": 3.63}, "method": "Learned potentials made this structure. NEP89 quenched the two films, and PET-MAD relaxed them, and then, with every mass set to 25 u, melted the middle of the stack at 5000 K, held it at 3200 K for 4.5 ps, cooled it to 1400 K in 9 ps and then to 100 K, and relaxed it. r²SCAN at 500 eV (PAW, Γ point, dipole correction) then relaxed it for up to 12 steps, towards 0.12 eV/Å. Atoms tagged 0 stayed where the potentials put them, and those tagged 2 moved as one body. The undoped stacks' and crystalline oxides' values were calculated beforehand in the DFT code, with the same PAW files. A threshold shift is the vacuum step of a blank, which is the same stack with a layer of HfO₂, less this stack's.", "check_against_measurements": "This method missed its check: for six elements, differences between mean shifts were 0.32 V off, where 0.25 was allowed and predicting no change gives 0.44. That supports a large change's direction, and not its size. The other quantities are unchecked. No measured shift was compared for Be.", "limits": "There is no silicon channel, gate metal or fixed charge, and the layer was put at the interface by hand. The potentials have no explicit long-range electrostatics. PET-MAD's energies favour large dipoles more than r²SCAN's do, so it probably exaggerates differences between layers. The slab's free faces can set its gap. The melt's height is fixed by an assumed volume for each oxide, which the added thickness mostly repeats.", "note": "This is one small glass. Its step scatters from glass to glass by 0.6 to 1.2 V, depending on the layer, so only the mean of many is a prediction. A state's shares are as the DFT code divides it among the atoms, and another division would give other shares.", "zero_of_the_shifts": "The blank only adds HfO₂ to HfO₂, which should shift nothing, yet its vacuum step lies 0.26 ± 0.05 V from that of the stack with no layer, for an unknown cause. So the zero of these shifts is unsure by about that much, and those from the blank were mostly more negative than the measured ones. This layer's mean shift is negative from the blank and positive from the stack with no layer, so the calculation doesn't show which way it moves a threshold.", "threshold_shift_of_all_cells_V": {"mean": -0.134, "standard_error": 0.073, "cells": 125, "mean_from_the_stack_with_no_layer": 0.137}, "r2SCAN": {"vacuum_step_hafnia_less_silica_eV": -2.559, "slab_gap_eV": 3.399, "highest_filled_state_shares": {"O": 0.94, "Si": 0.04, "Hf": 0.0, "Be": 0.0, "Mg": 0.01}, "lowest_empty_state_shares": {"O": 0.4, "Si": 0.0, "Hf": 0.59, "Be": 0.0, "Mg": 0.0}, "threshold_shift_V": 1.543, "largest_force_left_eV_per_angstrom": 0.109, "dopants": {"Be": {"effective_coordination_number": 3.21, "oxygen_bond_angstrom": 1.585, "share_of_its_oxygens_on_Si": 0.38, "share_of_its_oxygens_on_Hf": 0.62}, "Mg": {"effective_coordination_number": 4.31, "oxygen_bond_angstrom": 2.036, "share_of_its_oxygens_on_Si": 0.33, "share_of_its_oxygens_on_Hf": 0.78}}, "Si_O_Si_bridges": 38, "oxygens_on_one_Si": 20, "O_O_bonds": 0}, "structure_from_the_learned_potentials": {"cell_angstrom": [10.5, 10.5, 28.0], "elements": "O Si O O O Si Si Si Si O O Si O O O O Si O O O O O O Si O Si O O O O O Si O O O O Si O O Si O O Si O Si Si O O O Si Si Si Si O Si Si O Si O O O Si Si O O O O O O O O O O Hf O O O Hf Hf Hf O O O Hf O O O O Hf Hf Hf Hf O Hf Hf O O O O O Hf Hf O O O Hf Hf Hf O O O O O O O Hf O O O O O O O Hf O O Hf Hf Hf O O Hf O O O O Hf O O O O O O Hf O Be O O Mg Mg Mg O Be O Be O Mg Be O O", "tags": "1001110111111100000110001101011101111010101110000101000111010000011100012222111221212111111121221122212122212222111211122112121221112211221122121111111111111111", "positions_angstrom": [[1.86, 0.043, 11.532], [4.524, 10.298, 5.832], [1.972, 4.996, 6.378], [3.749, 0.153, 9.899], [0.955, 2.573, 12.611], [4.689, 3.09, 12.032], [3.104, 3.962, 6.949], [9.124, 6.722, 14.423], [5.903, 7.29, 9.773], [1.022, 8.311, 10.251], [6.186, 3.075, 12.624], [1.1, 9.134, 11.65], [3.876, 1.7, 12.076], [7.678, 4.83, 11.016], [4.598, 0.019, 7.47], [3.506, 0.895, 5.169], [0.924, 6.164, 6.844], [7.426, 4.479, 6.226], [9.435, 8.549, 8.542], [0.23, 6.574, 14.286], [4.728, 6.194, 9.669], [1.912, 10.171, 6.774], [0.801, 6.593, 8.413], [9.848, 1.529, 6.177], [8.49, 5.336, 15.015], [9.989, 2.149, 12.966], [3.828, 8.836, 5.608], [9.011, 1.319, 11.956], [4.62, 3.964, 6.282], [4.962, 1.558, 15.234], [6.249, 7.294, 11.352], [10.422, 7.531, 9.364], [3.237, 8.404, 8.127], [3.793, 4.087, 12.986], [8.235, 6.789, 12.965], [6.101, 8.062, 13.765], [3.488, 0.208, 11.524], [7.57, 10.186, 7.426], [7.248, 0.192, 15.315], [2.565, 8.672, 6.653], [8.427, 6.87, 18.846], [9.697, 3.078, 6.583], [4.478, 0.374, 16.2], [7.594, 9.448, 12.055], [7.097, 7.978, 12.508], [2.15, 1.126, 6.052], [9.974, 0.565, 7.49], [9.91, 5.659, 6.46], [6.497, 2.114, 6.813], [4.708, 4.641, 9.267], [7.138, 0.727, 6.242], [8.821, 10.327, 11.43], [8.919, 4.444, 6.932], [8.658, 4.427, 8.55], [4.135, 9.626, 8.755], [8.243, 5.549, 9.69], [5.439, 8.744, 9.282], [5.715, 5.468, 15.991], [6.092, 4.233, 8.428], [10.044, 9.419, 11.963], [2.488, 2.455, 6.948], [8.942, 10.105, 8.308], [6.124, 3.7, 6.884], [1.508, 7.546, 6.17], [8.492, 1.073, 5.397], [7.206, 6.655, 9.041], [8.655, 0.056, 9.833], [9.491, 6.492, 10.183], [3.309, 4.565, 8.414], [6.03, 0.002, 5.296], [0.724, 1.404, 5.32], [4.654, 3.66, 10.526], [3.524, 2.874, 21.013], [5.274, 3.991, 21.294], [0.027, 5.401, 20.812], [5.268, 5.362, 22.763], [5.406, 4.079, 19.274], [6.77, 8.686, 15.572], [8.763, 4.027, 16.654], [7.027, 1.408, 22.404], [7.025, 0.151, 20.822], [2.201, 9.369, 19.04], [1.773, 0.112, 22.776], [7.524, 4.51, 12.956], [7.022, 8.125, 21.004], [5.003, 6.514, 18.85], [5.212, 9.3, 19.288], [5.256, 0.712, 17.656], [10.352, 5.889, 18.709], [6.852, 10.357, 18.668], [2.235, 5.96, 15.773], [9.041, 0.969, 15.894], [3.512, 5.402, 20.812], [1.397, 8.874, 17.223], [8.778, 3.99, 21.297], [8.771, 5.364, 22.764], [2.929, 0.248, 16.828], [10.078, 2.465, 16.957], [8.78, 0.112, 22.774], [5.275, 0.112, 22.777], [5.272, 9.242, 21.304], [3.247, 1.015, 18.73], [3.521, 0.15, 20.82], [1.364, 1.593, 18.845], [0.027, 2.875, 21.015], [3.518, 6.653, 22.398], [1.775, 3.992, 21.3], [10.035, 0.801, 18.788], [0.026, 0.152, 20.816], [0.02, 8.126, 21.008], [5.278, 2.555, 22.823], [1.767, 7.805, 22.827], [8.798, 4.386, 18.818], [0.004, 5.162, 16.904], [4.184, 5.176, 16.553], [3.526, 1.405, 22.404], [9.088, 3.475, 13.254], [6.751, 4.628, 16.989], [10.381, 7.81, 17.897], [1.777, 2.554, 22.831], [5.272, 7.802, 22.826], [2.458, 6.874, 17.685], [1.806, 8.133, 15.434], [7.019, 6.655, 22.393], [4.763, 9.385, 15.618], [7.017, 5.401, 20.808], [3.679, 4.852, 18.577], [8.772, 9.243, 21.3], [0.026, 1.404, 22.404], [8.688, 8.099, 15.126], [1.96, 4.023, 15.528], [6.783, 5.708, 18.779], [7.028, 2.876, 21.01], [8.768, 7.805, 22.824], [8.898, 9.566, 19.287], [1.642, 4.546, 19.068], [1.77, 9.243, 21.301], [3.52, 8.126, 21.013], [10.418, 10.315, 17.084], [3.475, 6.428, 14.282], [1.771, 5.363, 22.774], [8.776, 2.555, 22.83], [6.159, 6.949, 16.4], [0.02, 6.657, 22.397], [4.216, 9.6, 12.36], [4.339, 5.256, 13.792], [3.391, 2.868, 18.029], [8.193, 1.309, 18.171], [3.786, 7.993, 18.896], [1.417, 3.178, 17.348], [3.978, 8.391, 13.8], [7.749, 2.57, 15.586], [8.828, 8.285, 18.25], [1.772, 8.3, 12.842], [1.127, 7.807, 14.077], [10.042, 1.174, 14.301], [2.262, 3.154, 13.785], [6.51, 1.614, 15.215], [5.804, 5.119, 14.397], [7.543, 8.979, 17.45]]}, "structure_after_r2SCAN": {"cell_angstrom": [10.5, 10.5, 28.0], "elements": "O Si O O O Si Si Si Si O O Si O O O O Si O O O O O O Si O Si O O O O O Si O O O O Si O O Si O O Si O Si Si O O O Si Si Si Si O Si Si O Si O O O Si Si O O O O O O O O O O Hf O O O Hf Hf Hf O O O Hf O O O O Hf Hf Hf Hf O Hf Hf O O O O O Hf Hf O O O Hf Hf Hf O O O O O O O Hf O O O O O O O Hf O O Hf Hf Hf O O Hf O O O O Hf O O O O O O Hf O Be O O Mg Mg Mg O Be O Be O Mg Be O O", "tags": "1001110111111100000110001101011101111010101110000101000111010000011100012222111221212111111121221122212122212222111211122112121221112211221122121111111111111111", "positions_angstrom": [[1.646, 0.222, 11.358], [4.524, 10.298, 5.832], [1.972, 4.996, 6.378], [3.64, 0.199, 9.82], [0.655, 2.686, 12.75], [4.402, 3.327, 12.091], [3.104, 3.962, 6.949], [8.688, 7.013, 14.498], [5.87, 7.348, 9.755], [0.913, 8.332, 10.332], [5.846, 3.306, 12.849], [0.911, 9.318, 11.616], [3.627, 1.941, 11.886], [7.588, 4.893, 11.052], [4.598, 0.019, 7.47], [3.506, 0.895, 5.169], [0.924, 6.164, 6.844], [7.426, 4.479, 6.226], [9.435, 8.549, 8.542], [-0.199, 6.972, 14.324], [4.695, 6.312, 9.45], [1.912, 10.171, 6.774], [0.801, 6.593, 8.413], [9.848, 1.529, 6.177], [8.085, 5.578, 15.023], [9.658, 2.289, 13.011], [3.828, 8.836, 5.608], [8.745, 1.44, 11.959], [4.62, 3.964, 6.282], [4.415, 1.935, 15.109], [5.976, 7.339, 11.38], [10.401, 7.515, 9.37], [3.237, 8.404, 8.127], [3.432, 4.328, 12.995], [7.879, 7.018, 13.013], [5.726, 8.364, 13.74], [3.276, 0.422, 11.399], [7.57, 10.186, 7.426], [6.739, 0.574, 15.126], [2.565, 8.672, 6.653], [7.786, 7.444, 18.864], [9.697, 3.078, 6.583], [3.958, 0.799, 16.148], [7.356, 9.565, 11.969], [6.743, 8.171, 12.504], [2.15, 1.126, 6.052], [9.974, 0.565, 7.49], [9.91, 5.659, 6.46], [6.497, 2.114, 6.813], [4.708, 4.724, 9.23], [7.138, 0.727, 6.242], [8.621, 10.44, 11.41], [8.919, 4.444, 6.932], [8.658, 4.427, 8.55], [4.135, 9.626, 8.755], [8.228, 5.542, 9.709], [5.466, 8.833, 9.305], [5.207, 5.889, 16.03], [6.092, 4.233, 8.428], [9.855, 9.568, 11.983], [2.488, 2.455, 6.948], [8.942, 10.105, 8.308], [6.124, 3.7, 6.884], [1.508, 7.546, 6.17], [8.492, 1.073, 5.397], [7.22, 6.712, 9.126], [8.624, 0.111, 9.809], [9.502, 6.449, 10.195], [3.309, 4.565, 8.414], [6.03, 0.002, 5.296], [0.724, 1.404, 5.32], [4.644, 3.978, 10.641], [2.881, 3.535, 21.053], [4.631, 4.651, 21.334], [-0.616, 6.061, 20.852], [4.624, 6.022, 22.803], [4.775, 4.692, 19.315], [6.278, 9.088, 15.545], [8.148, 4.37, 16.767], [6.384, 2.068, 22.444], [6.382, 0.812, 20.862], [1.573, 9.92, 19.055], [1.13, 0.772, 22.816], [7.259, 4.716, 12.989], [6.378, 8.785, 21.045], [4.401, 7.127, 18.899], [4.539, 9.996, 19.316], [4.739, 1.249, 17.56], [9.688, 6.397, 18.748], [6.263, 10.94, 18.677], [1.797, 6.455, 15.757], [8.465, 1.334, 15.869], [2.869, 6.062, 20.853], [0.804, 9.345, 17.252], [8.135, 4.65, 21.337], [8.128, 6.025, 22.804], [2.411, 0.703, 16.804], [9.506, 2.851, 17.007], [8.136, 0.772, 22.814], [4.632, 0.773, 22.817], [4.629, 9.903, 21.344], [2.681, 1.542, 18.688], [2.878, 0.811, 20.86], [0.797, 2.106, 18.842], [-0.616, 3.535, 21.055], [2.875, 7.313, 22.438], [1.132, 4.652, 21.341], [9.445, 1.368, 18.781], [-0.617, 0.813, 20.856], [-0.623, 8.787, 21.048], [4.635, 3.215, 22.864], [1.124, 8.466, 22.868], [8.156, 4.923, 18.96], [-0.647, 5.529, 17.018], [3.667, 5.686, 16.609], [2.882, 2.066, 22.444], [8.776, 3.629, 13.293], [6.193, 5.044, 17.061], [9.788, 8.305, 17.952], [1.134, 3.215, 22.871], [4.629, 8.463, 22.866], [1.912, 7.378, 17.714], [1.272, 8.58, 15.476], [6.376, 7.316, 22.433], [4.278, 9.783, 15.627], [6.374, 6.061, 20.848], [3.052, 5.441, 18.62], [8.129, 9.903, 21.34], [-0.617, 2.064, 22.444], [8.181, 8.363, 15.207], [1.422, 4.538, 15.56], [6.159, 6.285, 18.778], [6.385, 3.536, 21.05], [8.125, 8.465, 22.865], [8.272, 10.139, 19.317], [1.023, 5.117, 19.14], [1.127, 9.903, 21.341], [2.877, 8.786, 21.054], [9.816, 10.772, 17.139], [3.042, 6.744, 14.246], [1.128, 6.023, 22.814], [8.132, 3.216, 22.871], [5.696, 7.36, 16.48], [-0.623, 7.317, 22.438], [3.985, 9.871, 12.319], [3.93, 5.556, 13.785], [2.798, 3.422, 18.074], [7.569, 1.928, 18.26], [3.182, 8.59, 18.959], [0.802, 3.73, 17.392], [3.543, 8.704, 13.71], [7.209, 2.949, 15.565], [8.235, 8.846, 18.285], [1.536, 8.632, 12.936], [0.667, 8.24, 14.093], [9.607, 1.352, 14.373], [1.816, 3.604, 13.861], [5.977, 2.013, 15.01], [5.338, 5.487, 14.467], [6.998, 9.591, 17.414]]}, "run_times": ["melt and quench of 2 cells with the learned potential PET-MAD, 64 runs (160 atoms): 2,148 to 7,943 s each on 4 vCPUs (AMD EPYC, Intel Xeon).", "r²SCAN relaxation, 126 runs (160 atoms): 101 to 791 s each on 16 vCPUs (AMD EPYC, Intel Xeon).", "HSE06 single point, 4 runs (160 atoms): 426 to 880 s each on 16 vCPUs (AMD EPYC, Intel Xeon)."]}